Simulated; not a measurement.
{"material": "amorphous Al₀.₆Ta₀.₄O₁.₉ on monolayer WSe₂", "family": "amorphous insulators on monolayer channels", "design": {"channel": "WSe2", "host": "Al", "guest": "Ta", "share": 0.4, "nitrogen": 0}, "what": "one periodic stack of amorphous Al₀.₆Ta₀.₄O₁.₉ and monolayer WSe₂, with two interfaces", "formula": "Al26Ta18W12H8O88Se24", "method": "A stack is periodic, with one perfect trigonal prismatic sheet of 12 formula units between the two faces of a film of the insulator. The film was melted and quenched alone by the learned potential PET-MAD, with every mass set to 25 u, and four hydrogens on each face, which extra anions balance (two H₂O in an oxide). Restraints kept it within 21 Å, the anions apart, and each hydrogen on an anion near its face. That potential, with D3's dispersion, laid the sheet on the film and set the stack's height. Then r²SCAN+rVV10 relaxed its atoms for up to about eight steps at Γ, and r²SCAN at one other k-point lined up the sheet and the film's middle by the potentials at their atoms. The insulator's edges are medians over 6 cells of the glass alone, which PET-MAD quenched and r²SCAN relaxed. They are from PBE0 with 1/ε∞ of exact exchange, in one snapshot of PET-MAD's zero-point and 300 K vibrations. The sheet is cut from the 2H crystal, as r²SCAN+rVV10 relaxes that. Its edges are the free sheet's in HSE06, each moved as spin–orbit coupling moves r²SCAN's. The code is our DFT code, but for the crystal, the spin–orbit shifts and the glass's ε∞, which are VASP's.", "check_against_measurements": {"summary": "This method failed its check, against 20 barriers for holes by photoemission on MoS₂ and WS₂ of one or more layers. A change of insulator was 1.31 eV off (root mean square), where 0.5 was allowed and predicting no change gives 1.28. The values were 1.0 eV off, and the worst, one each of TiO₂ and ZnO, 2.5 eV. Three changes of channel on silica were 0.95 eV off, against 0.57. Six conduction edges by internal photoemission were from 0.4 eV too low to 1.4 eV too high. These figures are from before hydrogen was tethered to the anions in the melt. The channel's gap, which the barrier for electrons subtracts, is unchecked, as are the density, the permittivity and the bonds.", "properties": {}}, "caveats": ["The barriers rest on the dipoles of the film's faces, which the potential and the assumed amount of hydrogen set, and the standard errors leave that out. The potential feels no long-range field, and nothing keeps a film unpolarised. So a stack's barriers are for the film's middle, between faces whose own can differ by 2 eV. An insulator that is grown on a sheet may meet it quite differently, and its screening of the sheet's gap isn't included.", "A stack has a gap if r²SCAN gives it over 0.3 eV at its one k-point. The others are averaged in, and the mean is unsound if they are the majority.", "By our own rule, a cell is partly crystallised if its cations' strongest Bragg peak is over half a perfect crystal's. Glassy ones have 0.15 to 0.4 of it, and some lie between.", "The hybrid's gaps of these glasses can miss those of real films by about 2 eV either way. Silica's is 9.9 eV against a measured 8.9 (Afanas'ev and Stesmans, 2000).", "The quick quench leaves defects in some films, such as molecules of water, or silicon with under four anions."], "this_stack": {"electron_barrier_ev": 0.672, "hole_barrier_ev": 4.053, "r2scan_gap_at_one_k_point_ev": 1.758}, "mean_of_all_stacks": {"electron_barrier_ev": 0.874, "hole_barrier_ev": 3.851, "percent_with_a_gap": 100.0}, "partly_crystallised": false, "strongest_bragg_peak_of_the_cations": 0.289, "closest_pair_across_without_hydrogen": {"atoms": "Se–O", "angstrom": 3.02}, "hydrogens_on_no_anion": 0, "oxygens_with_two_or_more_hydrogens": 1, "quench_ps": 15.3, "structure_from_learned_potential": {"lattice_angstrom": [[11.424, 0.0, 0.0], [-5.712, 9.894, 0.0], [0.0, 0.0, 25.536]], "sites_fractional": [["W", 0.1393, 0.666, 0.0661], ["Se", 0.8059, 0.3315, 0.0008], ["Se", 0.8048, 0.3334, 0.1317], ["W", 0.3063, 0.9993, 0.0665], ["Se", 0.9737, 0.6671, 0.0007], ["Se", 0.9724, 0.6651, 0.1312], ["W", 0.1379, 0.1648, 0.067], ["Se", 0.8066, 0.8338, 0.0017], ["Se", 0.8053, 0.8304, 0.1322], ["W", 0.3058, 0.5002, 0.0659], ["Se", 0.9691, 0.1645, 0.0039], ["Se", 0.9721, 0.1659, 0.1326], ["W", 0.4722, 0.8323, 0.0667], ["Se", 0.1382, 0.4983, 0.001], ["Se", 0.1401, 0.5006, 0.1316], ["W", 0.4729, 0.3321, 0.0654], ["Se", 0.1393, 0.0004, 0.002], ["Se", 0.1398, 0.999, 0.132], ["W", 0.6394, 0.6663, 0.066], ["Se", 0.3043, 0.3313, 0.0014], ["Se", 0.3056, 0.333, 0.13], ["W", 0.8037, 0.9975, 0.068], ["Se", 0.4727, 0.6663, 0.001], ["Se", 0.4726, 0.6653, 0.1314], ["W", 0.6389, 0.1658, 0.0664], ["Se", 0.3064, 0.8329, 0.0012], ["Se", 0.3053, 0.8327, 0.1317], ["W", 0.8068, 0.4993, 0.0654], ["Se", 0.4727, 0.1653, 0.0009], ["Se", 0.4724, 0.1665, 0.1312], ["W", 0.9727, 0.8324, 0.0667], ["Se", 0.6396, 0.4994, 0.0004], ["Se", 0.6399, 0.4988, 0.1296], ["W", 0.9718, 0.3335, 0.0672], ["Se", 0.6394, 0.9987, 0.0018], ["Se", 0.6371, 0.9989, 0.1324], ["O", 0.2014, 0.4797, 0.4583], ["O", 0.2291, 0.7395, 0.8648], ["Al", 0.0821, 0.4277, 0.7235], ["O", 0.2243, 0.908, 0.5288], ["Ta", 0.857, 0.6957, 0.6465], ["O", 0.5268, 0.5199, 0.7614], ["O", 0.4736, 0.7517, 0.478], ["O", 0.3244, 0.3942, 0.8489], ["O", 0.1924, 0.5395, 0.6765], ["O", 0.6779, 0.3106, 0.6971], ["Al", 0.587, 0.1938, 0.3475], ["O", 0.0907, 0.129, 0.311], ["O", 0.5348, 0.2703, 0.5477], ["O", 0.9203, 0.9863, 0.4056], ["Al", 0.1699, 0.5114, 0.5267], ["Al", 0.2995, 0.913, 0.8542], ["O", 0.7496, 0.7236, 0.5853], ["O", 0.0183, 0.8483, 0.6153], ["Ta", 0.5311, 0.9398, 0.7268], ["O", 0.9569, 0.7521, 0.5005], ["O", 0.1298, 0.4594, 0.8454], ["Al", 0.3083, 0.1922, 0.6423], ["O", 0.9259, 0.8938, 0.8067], ["Al", 0.3545, 0.0064, 0.304], ["O", 0.8577, 0.8463, 0.3009], ["O", 0.7784, 0.8362, 0.6686], ["O", 0.9404, 0.6019, 0.6743], ["Ta", 0.7584, 0.2153, 0.6784], ["O", 0.9381, 0.3069, 0.6905], ["O", 0.4138, 0.5538, 0.4032], ["O", 0.1137, 0.3645, 0.3416], ["O", 0.7083, 0.5951, 0.249], ["O", 0.3662, 0.393, 0.507], ["Ta", 0.3027, 0.6842, 0.6368], ["O", 0.675, 0.8679, 0.7641], ["O", 0.6842, 0.559, 0.6724], ["Al", 0.8709, 0.9875, 0.4693], ["Al", 0.7603, 0.1597, 0.8189], ["Al", 0.7702, 0.2071, 0.4499], ["O", 0.0628, 0.7789, 0.4087], ["O", 0.2355, 0.797, 0.6271], ["O", 0.7535, 0.2653, 0.6052], ["Ta", 0.3788, 0.7101, 0.4105], ["O", 0.3237, 0.0638, 0.2468], ["Ta", 0.0634, 0.4224, 0.3996], ["Ta", 0.5836, 0.9103, 0.5139], ["O", 0.0619, 0.3523, 0.5525], ["Al", 0.5004, 0.4814, 0.367], ["O", 0.2879, 0.7953, 0.4439], ["O", 0.6678, 0.0184, 0.6642], ["O", 0.5283, 0.0374, 0.3065], ["O", 0.4547, 0.0217, 0.8823], ["Ta", 0.1191, 0.2813, 0.8349], ["Ta", 0.8457, 0.8909, 0.7416], ["O", 0.098, 0.2067, 0.9033], ["Ta", 0.5837, 0.4092, 0.7181], ["O", 0.4278, 0.0174, 0.7139], ["O", 0.7663, 0.4968, 0.7708], ["O", 0.7059, 0.2632, 0.8429], ["O", 0.4535, 0.8562, 0.7912], ["Ta", 0.1272, 0.7671, 0.4797], ["O", 0.3163, 0.0738, 0.5993], ["O", 0.8276, 0.554, 0.5772], ["O", 0.2218, 0.8418, 0.3169], ["Al", 0.7494, 0.5224, 0.3075], ["Ta", 0.9161, 0.0082, 0.3344], ["O", 0.9655, 0.5062, 0.3879], ["O", 0.1467, 0.1429, 0.8029], ["Al", 0.6892, 0.7182, 0.2892], ["O", 0.4924, 0.3728, 0.4192], ["Al", 0.1308, 0.172, 0.7367], ["O", 0.4797, 0.3658, 0.2335], ["O", 0.593, 0.793, 0.2807], ["O", 0.2569, 0.975, 0.7965], ["O", 0.7523, 0.8189, 0.4879], ["Al", 0.1815, 0.901, 0.5984], ["O", 0.9354, 0.2613, 0.4285], ["Al", 0.3517, 0.0997, 0.7493], ["O", 0.7896, 0.3278, 0.498], ["Al", 0.6005, 0.9298, 0.3142], ["O", 0.2995, 0.6136, 0.5705], ["O", 0.9307, 0.2029, 0.8221], ["Ta", 0.0768, 0.5891, 0.8353], ["O", 0.4564, 0.7834, 0.6794], ["Al", 0.3604, 0.1992, 0.4106], ["O", 0.0106, 0.0832, 0.51], ["O", 0.1456, 0.9158, 0.8809], ["Ta", 0.7284, 0.3723, 0.5566], ["O", 0.9114, 0.5225, 0.868], ["O", 0.4969, 0.0062, 0.5261], ["O", 0.6498, 0.1743, 0.4053], ["Al", 0.9298, 0.6173, 0.7438], ["O", 0.2352, 0.2558, 0.4064], ["Al", 0.3136, 0.4094, 0.4468], ["O", 0.4738, 0.2613, 0.7665], ["Ta", 0.7769, 0.6813, 0.5203], ["O", 0.2371, 0.1195, 0.7052], ["O", 0.5466, 0.6885, 0.8527], ["O", 0.3993, 0.1272, 0.358], ["O", 0.8757, 0.0793, 0.6032], ["Al", 0.078, 0.8959, 0.8149], ["Al", 0.4905, 0.352, 0.4934], ["Al", 0.7464, 0.4291, 0.8362], ["O", 0.9279, 0.6271, 0.3091], ["O", 0.6578, 0.4988, 0.501], ["O", 0.7773, 0.0446, 0.3229], ["Al", 0.5817, 0.8378, 0.823], ["O", 0.0318, 0.5241, 0.7621], ["O", 0.152, 0.3346, 0.7503], ["O", 0.1788, 0.2126, 0.6141], ["O", 0.2133, 0.6245, 0.3671], ["Ta", 0.0813, 0.6928, 0.3506], ["O", 0.9017, 0.761, 0.7222], ["O", 0.3783, 0.3823, 0.3204], ["O", 0.0909, 0.605, 0.5086], ["O", 0.7478, 0.0473, 0.4793], ["O", 0.9631, 0.0631, 0.7184], ["Al", 0.3946, 0.0854, 0.5341], ["O", 0.6588, 0.5981, 0.3425], ["Al", 0.2102, 0.2835, 0.3379], ["Al", 0.736, 0.9299, 0.6277], ["O", 0.6939, 0.1142, 0.752], ["O", 0.6218, 0.4653, 0.8624], ["O", 0.6643, 0.3531, 0.3194], ["O", 0.612, 0.8634, 0.5783], ["Ta", 0.038, 0.1845, 0.5706], ["O", 0.5093, 0.842, 0.3724], ["O", 0.4562, 0.3294, 0.6635], ["O", 0.0383, 0.7273, 0.7963], ["O", 0.3763, 0.1599, 0.4754], ["Ta", 0.5025, 0.5118, 0.8328], ["O", 0.6648, 0.9979, 0.8561], ["H", 0.4172, 0.3639, 0.2075], ["H", 0.6231, 0.5179, 0.235], ["H", 0.383, 0.1583, 0.2389], ["H", 0.4374, 0.3669, 0.2681], ["H", 0.0131, 0.1269, 0.9108], ["H", 0.0952, 0.8554, 0.909], ["H", 0.5063, 0.1156, 0.8714], ["H", 0.5901, 0.0062, 0.8734]]}, "structure_after_r2scan": {"lattice_angstrom": [[11.424, 0.0, 0.0], [-5.712, 9.894, 0.0], [0.0, 0.0, 25.536]], "sites_fractional": [["W", 0.1085, 0.693, 0.0639], ["Se", 0.7751, 0.3593, 0.998], ["Se", 0.774, 0.3604, 0.1294], ["W", 0.2749, 0.0258, 0.064], ["Se", 0.9426, 0.6942, 0.9983], ["Se", 0.9413, 0.6919, 0.1294], ["W", 0.1079, 0.1928, 0.0647], ["Se", 0.7757, 0.8608, 0.9988], ["Se", 0.7741, 0.8579, 0.1301], ["W", 0.2752, 0.5268, 0.064], ["Se", 0.9388, 0.1919, 0.0005], ["Se", 0.9411, 0.1933, 0.1302], ["W", 0.4414, 0.8594, 0.0641], ["Se", 0.1079, 0.5257, 0.9985], ["Se", 0.1086, 0.5269, 0.1295], ["W", 0.4416, 0.3593, 0.0634], ["Se", 0.1076, 0.0266, 0.9995], ["Se", 0.1087, 0.0259, 0.13], ["W", 0.6081, 0.6937, 0.0635], ["Se", 0.2743, 0.3595, 0.9989], ["Se", 0.2755, 0.3601, 0.1293], ["W", 0.7737, 0.025, 0.0652], ["Se", 0.4409, 0.6931, 0.9982], ["Se", 0.442, 0.6931, 0.1295], ["W", 0.6087, 0.193, 0.0637], ["Se", 0.2753, 0.8595, 0.9987], ["Se", 0.2746, 0.8595, 0.1297], ["W", 0.7754, 0.5264, 0.0631], ["Se", 0.4415, 0.1924, 0.998], ["Se", 0.4418, 0.1922, 0.1285], ["W", 0.9414, 0.8594, 0.0646], ["Se", 0.6079, 0.5267, 0.9978], ["Se", 0.609, 0.5272, 0.1276], ["W", 0.9409, 0.3604, 0.0644], ["Se", 0.6091, 0.0257, 0.999], ["Se", 0.607, 0.0263, 0.13], ["O", 0.2094, 0.471, 0.4588], ["O", 0.2376, 0.7406, 0.8667], ["Al", 0.0912, 0.4252, 0.7254], ["O", 0.2329, 0.8995, 0.5295], ["Ta", 0.8657, 0.6929, 0.6483], ["O", 0.5367, 0.5147, 0.7623], ["O", 0.4811, 0.7397, 0.4787], ["O", 0.3326, 0.3876, 0.849], ["O", 0.2016, 0.5349, 0.6778], ["O", 0.6916, 0.3103, 0.6983], ["Al", 0.5931, 0.1819, 0.3484], ["O", 0.0965, 0.117, 0.3125], ["O", 0.5423, 0.2581, 0.5481], ["O", 0.9224, 0.9699, 0.4056], ["Al", 0.177, 0.5013, 0.5271], ["Al", 0.305, 0.9146, 0.8587], ["O", 0.7601, 0.7173, 0.5862], ["O", 0.0279, 0.8438, 0.6158], ["Ta", 0.5401, 0.9336, 0.727], ["O", 0.9645, 0.7439, 0.501], ["O", 0.1415, 0.459, 0.8433], ["Al", 0.3192, 0.1833, 0.6432], ["O", 0.9331, 0.8902, 0.8071], ["Al", 0.3608, 0.9969, 0.3044], ["O", 0.8628, 0.8339, 0.3014], ["O", 0.7869, 0.8313, 0.6692], ["O", 0.95, 0.5999, 0.6753], ["Ta", 0.7686, 0.2116, 0.68], ["O", 0.9481, 0.3042, 0.6916], ["O", 0.4208, 0.5429, 0.4037], ["O", 0.1238, 0.3564, 0.3413], ["O", 0.7114, 0.5813, 0.2498], ["O", 0.3722, 0.3818, 0.5079], ["Ta", 0.3124, 0.6761, 0.6368], ["O", 0.6852, 0.8665, 0.7643], ["O", 0.6928, 0.5526, 0.6722], ["Al", 0.8779, 0.9741, 0.4696], ["Al", 0.7691, 0.1567, 0.819], ["Al", 0.7796, 0.1957, 0.4502], ["O", 0.0704, 0.7659, 0.4097], ["O", 0.2425, 0.7866, 0.627], ["O", 0.7603, 0.2576, 0.6061], ["Ta", 0.387, 0.7002, 0.4114], ["O", 0.3284, 0.0563, 0.2484], ["Ta", 0.0728, 0.4125, 0.3995], ["Ta", 0.5934, 0.8991, 0.5142], ["O", 0.0709, 0.3399, 0.5514], ["Al", 0.5074, 0.4698, 0.3676], ["O", 0.2955, 0.7845, 0.4453], ["O", 0.6805, 0.0144, 0.665], ["O", 0.534, 0.0265, 0.3074], ["O", 0.4646, 0.0205, 0.8833], ["Ta", 0.1274, 0.2786, 0.8358], ["Ta", 0.8557, 0.8885, 0.7422], ["O", 0.0979, 0.2055, 0.9039], ["Ta", 0.5933, 0.4044, 0.7196], ["O", 0.4376, 0.0131, 0.7141], ["O", 0.7759, 0.4946, 0.7716], ["O", 0.7159, 0.2612, 0.8427], ["O", 0.4637, 0.8492, 0.7905], ["Ta", 0.1348, 0.7567, 0.4808], ["O", 0.328, 0.0638, 0.6006], ["O", 0.8364, 0.5458, 0.5759], ["O", 0.2277, 0.8323, 0.3176], ["Al", 0.7541, 0.5105, 0.3077], ["Ta", 0.921, 0.9957, 0.3345], ["O", 0.9731, 0.494, 0.3874], ["O", 0.1529, 0.1367, 0.8039], ["Al", 0.6945, 0.706, 0.2894], ["O", 0.4993, 0.3621, 0.4204], ["Al", 0.1413, 0.1683, 0.7378], ["O", 0.4773, 0.3609, 0.2309], ["O", 0.5976, 0.7807, 0.2827], ["O", 0.2671, 0.9722, 0.7984], ["O", 0.7577, 0.8081, 0.49], ["Al", 0.1902, 0.8924, 0.5991], ["O", 0.9449, 0.2512, 0.4285], ["Al", 0.3622, 0.0939, 0.7507], ["O", 0.7974, 0.3154, 0.4982], ["Al", 0.607, 0.9199, 0.3147], ["O", 0.3071, 0.6034, 0.5705], ["O", 0.9395, 0.2017, 0.8206], ["Ta", 0.0877, 0.59, 0.8365], ["O", 0.4666, 0.78, 0.6788], ["Al", 0.3669, 0.1888, 0.4116], ["O", 0.0203, 0.0704, 0.5091], ["O", 0.1543, 0.9219, 0.8821], ["Ta", 0.7365, 0.3628, 0.5562], ["O", 0.9218, 0.5204, 0.8685], ["O", 0.5059, 0.995, 0.5256], ["O", 0.6584, 0.1627, 0.4057], ["Al", 0.9409, 0.6148, 0.7451], ["O", 0.2421, 0.2461, 0.4074], ["Al", 0.3208, 0.3997, 0.4478], ["O", 0.4852, 0.2562, 0.7674], ["Ta", 0.7847, 0.6695, 0.5219], ["O", 0.2475, 0.1141, 0.7065], ["O", 0.5561, 0.6839, 0.8526], ["O", 0.4059, 0.1156, 0.3595], ["O", 0.8866, 0.0702, 0.6022], ["Al", 0.0881, 0.8978, 0.8161], ["Al", 0.4965, 0.3402, 0.4947], ["Al", 0.757, 0.4273, 0.8373], ["O", 0.9325, 0.6158, 0.3102], ["O", 0.663, 0.4869, 0.5024], ["O", 0.7837, 0.0344, 0.3235], ["Al", 0.5922, 0.8341, 0.8237], ["O", 0.0414, 0.5242, 0.7626], ["O", 0.1617, 0.3306, 0.7507], ["O", 0.1902, 0.2008, 0.6128], ["O", 0.2216, 0.6154, 0.3681], ["Ta", 0.0877, 0.6818, 0.3507], ["O", 0.91, 0.757, 0.7232], ["O", 0.3853, 0.3699, 0.3216], ["O", 0.0962, 0.5937, 0.5096], ["O", 0.7572, 0.0367, 0.4793], ["O", 0.9751, 0.0588, 0.7178], ["Al", 0.4037, 0.0742, 0.5348], ["O", 0.6657, 0.5871, 0.3436], ["Al", 0.2168, 0.2716, 0.3384], ["Al", 0.7451, 0.9254, 0.6281], ["O", 0.7022, 0.1104, 0.7522], ["O", 0.6317, 0.4619, 0.8631], ["O", 0.6691, 0.3413, 0.3204], ["O", 0.6197, 0.8543, 0.5793], ["Ta", 0.0493, 0.1729, 0.5694], ["O", 0.5178, 0.8336, 0.374], ["O", 0.4664, 0.3217, 0.6644], ["O", 0.0477, 0.727, 0.7975], ["O", 0.3824, 0.1491, 0.4765], ["Ta", 0.5113, 0.5067, 0.834], ["O", 0.6742, 0.9955, 0.8561], ["H", 0.4156, 0.3639, 0.2058], ["H", 0.6267, 0.5069, 0.2341], ["H", 0.3865, 0.1487, 0.2377], ["H", 0.4366, 0.3592, 0.2659], ["H", 0.0093, 0.139, 0.916], ["H", 0.1028, 0.8762, 0.9128], ["H", 0.5156, 0.1161, 0.8747], ["H", 0.6004, 0.0039, 0.8742]]}, "definitions": "The barrier for holes is the channel's valence edge less the insulator's, and that for electrons is the insulator's conduction edge less the channel's. By our own rule, the glass's valence edge passes over one filled level for every 20 anions, which in oxides usually puts it 0.2 to 0.7 eV under the highest, and with nitrogen can put it further. Its conduction edge passes over up to as many empty levels that are spread over fewer than ten atoms.", "run_times": ["r²SCAN and HSE06 on the channel in our DFT code, 2 runs (3 to 12 atoms): 24 to 45 s each on 16 vCPUs (AMD EPYC, Intel Xeon).", "melt, quench and vibrations of the glass with PET-MAD, 6 runs (110 atoms): 2,132 to 2,252 s each on 4 vCPUs (AMD EPYC).", "r²SCAN relaxation of the glass in our DFT code, 6 runs (110 atoms): 205 to 323 s each on 16 vCPUs (AMD EPYC, Intel Xeon).", "levels of the glass in our DFT code, once with HSE06 and twice with dielectric-dependent PBE0, 6 runs (110 atoms): 183 to 778 s each on 16 vCPUs (AMD EPYC, Intel Xeon).", "melt and quench of the film with PET-MAD, 16 runs (140 atoms): 968 to 2,696 s each on 4 vCPUs (AMD EPYC, Intel Xeon).", "relaxation of the sheet on the film with PET-MAD and D3, 16 runs (176 atoms): 265 to 704 s each on 4 vCPUs (AMD EPYC, Intel Xeon).", "r²SCAN+rVV10 relaxation of the stack in our DFT code, 16 runs (176 atoms): 73 to 151 s each on 16 vCPUs (AMD EPYC, Intel Xeon)."]}